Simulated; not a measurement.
{"formula": "Ca2YSnN", "space_group": "P4/mmm", "property": "orbital make-up of the electronic states", "method": {"name": "r²SCAN, with Löwdin's projections of the states", "program": "our DFT code", "known_error": "In our tests on 61 crystals, our DFT code and VASP agreed within 0.05 eV on a centre and 1 point on a share nine times in ten, but another choice of orbitals often changes a share by 10 to 60% of itself, and typically moves a centre by 0.1 eV, or by 0.3 for an early metal's d and 0.7 for a metal's p."}, "notes": ["Our DFT code projects the states on free atoms' orbitals, made orthogonal by Löwdin's method, and our own script averages over energy, so counts and shares are approximate.", "A shell's centre is the mean energy of the middle 80% of its filled states, over all its element's atoms, and its marks are the means around their 10% and 90% points. Its count includes its share of the bonds, so a formally empty shell has one too.", "What a shell has below the lowest energy that is counted, as in the 2s bands of N, O and F, is left out, so its count can be short.", "Energies are from the Fermi level, and states are counted down to −12 eV, or −17 for Sn 5s. A shell may have gaps between its marks, so its centre is a mean and needn't be a level. Weight in a distant band can pull a mark far out, and the centre too.", "Densities of states are of both spins, and are converged to about 5%, except beside narrow peaks and in dips. Those at the Fermi level are averaged over about 0.1 eV, so beside a steep edge they take in its tail.", "The rest of the states lies in shells that aren't named, such as most elements' outer s, or in no orbital, as between the atoms. Most metals' empty p shells aren't projected on, so their neighbours' counts and shares take in part of that weight.", "The empty d shell of Ca is projected on for the shares, and not for the counts.", "The d shells of Ca and Y are wide enough to take in part of the neighbours' states, so their weight in the filled states and at the Fermi level can be too high.", "These states are calculated without spin–orbit coupling, which would split Sn 5p."], "structure": {"cell": {"a": 4.84, "c": 4.815}, "sites": [["Ca", "2e", 0, 0.5, 0.5], ["Y", "1a", 0, 0, 0], ["Sn", "1c", 0.5, 0.5, 0], ["N", "1b", 0, 0, 0.5]], "relaxed_in": "r²SCAN", "starting_structure": "a calculated one from the Alexandria database"}, "values": {"filled_shells": {"Y 4d": {"electrons_per_atom": 1.8, "centre_eV": -2.32, "lower_mark_eV": -5.1, "upper_mark_eV": -1.0}, "Sn 5s": {"electrons_per_atom": 1.5, "centre_eV": -7.17, "lower_mark_eV": -7.5, "upper_mark_eV": -6.1}, "Sn 5p": {"electrons_per_atom": 4.0, "centre_eV": -1.66, "lower_mark_eV": -3.1, "upper_mark_eV": -0.9}, "N 2p": {"electrons_per_atom": 4.6, "centre_eV": -2.71, "lower_mark_eV": -3.7, "upper_mark_eV": -1.8}}, "states_at_the_fermi_level_per_eV_per_atom": 0.033, "mean_states_per_eV_per_atom_in_ranges_from_the_fermi_level": {"−1.5 to 0 eV": 0.39, "−0.3 to 0 eV": 0.027, "0 to 0.3 eV": 0.048, "0 to 1.5 eV": 0.26}, "shares_at_the_fermi_level_percent": {"Y 4d": 35, "Sn 5p": 34, "Ca 3d": 21, "N 2p": 4, "Sn 5s": 1, "the rest": 5}, "states_at_the_fermi_level_per_eV_per_atom_of_its_element": {"Ca 3d": 0.018, "Y 4d": 0.057, "Sn 5s": 0.001, "Sn 5p": 0.056, "N 2p": 0.007}}, "ground_state": {"method": "r²SCAN", "program": "our DFT code", "energy_above_hull_meV_per_atom": 64, "magnetic_order": "none"}, "notes_on_the_results": {"notes": ["Within 1.5 eV of the Fermi level the density of states, per eV and atom and averaged over about 0.1 eV, is highest (1.03) at the lower end of that range. Within 1.5 eV of the Fermi level it is lowest (0.025) at −0.10 eV."]}, "run_times": {"this_property": ["Our DFT code, r²SCAN single point with density of states, 2 runs (5 atoms, 8×8×8 k-mesh, 14×14×14 k-mesh for the density of states): 29 to 30 s each on 4 vCPUs (AMD EPYC).", "Of these, the runs added for the analysis of the shells (methods run: r²SCAN) used 2.0 vCPU-minutes.", "Of these, the runs added for the analysis of the Fermi level (methods run: r²SCAN) used 1.9 vCPU-minutes.", "A calculation may also rest on runs that weren't added for it."]}}